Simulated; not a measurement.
{"series": "Guests making the same hops into vacancies of amorphous TiB₂, in which only the guest changes", "guest": "Re", "host": "amorphous TiB₂", "what": "One Re atom on a site of Ti, hopping into a vacancy of that site's element beside it. A real glass needn't diffuse by vacancies, which can close up, above all when it's warm.", "method": "Plane-wave PAW DFT in our DFT code, in neutral cells at the host's own lattice, with a Gaussian smearing of 0.1 eV and no vibrational terms. r²SCAN relaxed the atoms to about 0.025 eV/Å, and ran climbing-image elastic bands to 0.06, at the one k-point (¼, ¼, ¼) and without the program's default test that a top has only one unstable direction. Its energies are single points with a search for lower electronic states, on a shifted 2×2×2 mesh, with a smooth cutoff centred on 510 eV, and are extrapolated to no smearing. PBEsol and RPBE have the same structures, scaled to the host's volume in that functional, with no relaxation or search of their own, so a very low barrier can come out negative. They start from r²SCAN's state, or for a foreign guest from V to Ni afresh, with a moment on it.", "search": "The learned potential PET-MAD-S 1.6 tried 24 random vacancies, each with up to three of its nearest like atoms. 24 stayed open at both ends of a hop with a barrier, and each took its easiest such hop. r²SCAN ran 12 of them for the host's own atom, and these are among those that it confirmed. So they aren't a fair sample of all its sites, and probably favour that atom over a guest. A guest starts from that atom's band. The potential also relaxed three bowed paths for it, and r²SCAN ran the lowest that went another way, if that was about as low. Other neighbours' hops, and the vacancy's way back round the guest, weren't tried.", "definitions": "The substitution energy is that of exchanging a host atom for the guest, with both elements as reservoirs. It and the binding count from any lower state to which the host relaxed once its atom was put back (host_settled_by_eV). A vacancy's formation energy is against its own element too. The binding is positive where the guest makes the vacancy cheaper to form. The barrier is the path's top over its start. The activation over the host's own atom is the guest's barrier, less that atom's on the same hop and less the binding. An element's reference is its crystal, relaxed in each functional: hexagonal close-packed Re; hexagonal close-packed Ti. A rate is (kT/h) exp(−barrier/kT), with that prefactor assumed, for a guest that is already at the start. It ignores the hop back, and so is no rate of diffusion. Neighbours lie within 0.45 Å of the sum of the two covalent radii. Charges and volumes are Bader's, and are null where the program warned of unstable basins at or beside the guest, and for Be, whose charges proved erratic. Moments are Hirshfeld's, and in a host that is otherwise no magnet a small one on the cell alone may be an artefact. atoms_near lists those within 3.6 Å of the guest, by their x, y and z from it in Å. band is at the one k-point, and gives each image's distance of the guest from its start in Å, and its energy in eV. Of the other bands, an unfinished one was usually stopped as too high, so its top is no saddle, and one to no well ends under 0.05 eV below its top. band's_warnings are the program's own codes. estimated_change_at_a_relaxed_volume_eV comes from the pressures and the bulk modulus, and isn't included in any value.", "lab_check": "This sort of host hasn't been checked. In metallic glasses, changes between guests in the main method's mean activation over the host's own atom missed those in measured activation energies of diffusion by 105% of their size.", "known_errors": "Sites differ, and one guest's barriers in one host scatter by a median 60% of their mean. A missed path leaves a barrier too high. Twice as many bowed paths from another seed moved 48 barriers by a mean of 0.000 eV (0.0% of their mean size). Going from the one k-point to the mesh moved 1309 barriers of voids and vacancies by a mean of 0.05 eV (5% of their mean size), and a 3×3×3 mesh then moved 16 voids' barriers by a mean of 0.02 eV (1% of their mean size). VASP's r²SCAN, on the same structures, differed from 23 barriers by a mean of 0.005 eV (0.5% of their mean size). The test of a top's order left 13 voids' barriers unchanged, 12 of them in metallic glasses. Three more, in trial cells of nitrides, gave no comparison, as the repeat found a lower start. No larger cell was tried.", "the_host": {"cells": "3 periodic cells with no surface, chosen from four or five for a low energy and no strong Bragg peak, though so small a cell can be partly ordered or demixed. Learned potentials quenched them from the melt (NEP89, under 1 GPa, at about 100 and 500 K/ps). The learned PET-MAD-S 1.6 annealed each briefly and kept whichever of 450 or more local disturbances, swaps of unlike atoms among them, lowered it, and r²SCAN relaxed it to about zero stress. Such a glass can still settle further, and a deposited film can be more porous, less pure or crystalline.", "atoms_in_a_cell": {"B": 80, "Ti": 40}, "in_r²SCAN_without_spin": {"density_g_cm3": 4.17, "one_cell's_rough_bulk_modulus_GPa": 210, "states_at_the_Fermi_level_per_eV_and_atom": 0.28, "mean_Bader_charges_e": {"B": -0.72, "Ti": 1.43}}}, "over_the_hops": {"on_Ti_sites": {"substitution_energy_eV": {"count": 4, "mean": {"r²SCAN": 1.33, "PBEsol": 1.25, "RPBE": 1.2}, "r²SCAN's_range": [1.19, 1.47], "r²SCAN's_standard_error": 0.07, "methods'_agreement_beyond_0.05_eV": {"on_each_member's_sign": {"agree": 4, "disagree": 0}, "on_each_pair's_order": {"agree": 4, "disagree": 0, "too_close_to_tell": 2}}}, "binding_to_the_vacancy_eV": {"count": 4, "mean": {"r²SCAN": -0.03, "PBEsol": -0.01, "RPBE": -0.03}, "r²SCAN's_range": [-0.15, 0.17], "r²SCAN's_standard_error": 0.08, "methods'_agreement_beyond_0.05_eV": {"on_each_member's_sign": {"agree": 3, "disagree": 0, "too_close_to_tell": 1}, "on_each_pair's_order": {"agree": 5, "disagree": 0, "too_close_to_tell": 1}}}, "barrier_eV": {"count": 4, "mean": {"r²SCAN": 2.34, "PBEsol": 2.34, "RPBE": 2.25}, "r²SCAN's_range": [1.46, 3.06], "r²SCAN's_standard_error": 0.34, "methods'_agreement_beyond_0.05_eV": {"on_each_member's_sign": {"agree": 4, "disagree": 0}, "on_each_pair's_order": {"agree": 6, "disagree": 0}}}, "activation_over_the_host's_own_atom_eV": {"count": 4, "mean": {"r²SCAN": 0.65, "PBEsol": 0.62, "RPBE": 0.61}, "r²SCAN's_range": [-0.02, 1.06], "r²SCAN's_standard_error": 0.26, "methods'_agreement_beyond_0.05_eV": {"on_each_member's_sign": {"agree": 3, "disagree": 0, "too_close_to_tell": 1}, "on_each_pair's_order": {"agree": 5, "disagree": 0, "too_close_to_tell": 1}}}}}, "hops": [{"hop": 1, "cell": 2, "between_sites_of": "Ti", "barrier_eV": {"r²SCAN": 2.61, "PBEsol": 2.57, "RPBE": 2.51}, "end_over_start_eV": {"r²SCAN": 0.7, "PBEsol": 0.67, "RPBE": 0.73}, "substitution_energy_eV": {"r²SCAN": 1.24, "PBEsol": 1.19, "RPBE": 1.12}, "binding_to_the_vacancy_eV": {"r²SCAN": -0.15, "PBEsol": -0.15, "RPBE": -0.15}, "activation_over_the_host's_own_atom_eV": {"r²SCAN": 1.06, "PBEsol": 1.0, "RPBE": 1.02}, "barrier_of_the_host's_own_atom_eV": {"r²SCAN": 1.7, "PBEsol": 1.71, "RPBE": 1.64}, "vacancy's_formation_energy_with_no_guest_eV": {"r²SCAN": 2.41, "PBEsol": 2.81, "RPBE": 2.27}, "log10_of_the_hop's_rate_per_s": {"100 °C": {"r²SCAN": -22.4, "PBEsol": -21.8, "RPBE": -21.0, "spread": 1.4}, "400 °C": {"r²SCAN": -6.4, "PBEsol": -6.1, "RPBE": -5.6, "spread": 0.8}}, "in_r²SCAN": {"with_no_vacancy": {"distance_from_the_site_Å": 0.2, "neighbours": {"B": {"count": 8, "shortest_Å": 2.19, "mean_Å": 2.28}, "Ti": {"count": 8, "shortest_Å": 2.68, "mean_Å": 3.06}}, "charge_e": 0.08, "volume_Å³": 16.0, "moment_μB": 0.0}, "at_the_start": {"neighbours": {"B": {"count": 9, "shortest_Å": 2.17, "mean_Å": 2.34}, "Ti": {"count": 6, "shortest_Å": 2.84, "mean_Å": 3.07}}, "charge_e": 0.36, "volume_Å³": 16.4, "moment_μB": 0.0, "atoms_near": "B -1.22 1.21 -1.32; B 0.29 -2.13 0.56; B -0.66 -1.26 1.76; B 1.36 1.14 1.41; B 2.27 0.22 0.20; B 1.86 -1.43 -0.11; B -0.10 2.05 1.16; B -2.02 -0.38 -1.22; B -1.58 2.29 0.09; Ti -1.96 -2.05 0.10; Ti 1.74 -1.11 2.17; Ti 0.63 -2.31 -1.82; Ti -0.18 0.48 2.98; B 1.48 2.70 0.58; B 2.59 1.76 -0.67; Ti 0.81 2.29 -2.16; Ti -0.50 -0.09 -3.23; B -1.80 -1.85 -2.29"}, "at_the_top": {"neighbours": {"B": {"count": 7, "shortest_Å": 2.09, "mean_Å": 2.24}, "Ti": {"count": 5, "shortest_Å": 2.71, "mean_Å": 3.06}}, "charge_e": 0.32, "volume_Å³": 16.1, "moment_μB": 0.0, "atoms_near": "B 0.28 0.56 -1.99; B 0.96 1.78 0.67; B -0.24 -1.01 -1.92; B -0.53 2.10 -0.41; B 0.32 -1.75 1.31; B 2.19 0.60 0.66; B -2.03 1.45 0.28; Ti 0.97 0.04 2.54; Ti -0.99 -2.50 -0.52; B 1.30 -2.55 0.06; B -1.38 -2.19 1.69; Ti -0.76 2.28 1.99; Ti -2.10 1.10 -2.12; B 3.29 -0.28 -0.43; B -3.34 0.13 -0.06; B 2.51 2.25 0.03; B -2.81 -1.71 0.79; B -2.99 -1.16 -1.17; B -1.83 -1.06 -2.72; Ti 2.81 -1.47 1.54; B -2.76 1.14 1.90"}, "moving_most_across_the_top": "the guest", "at_the_end": {"neighbours": {"B": {"count": 11, "shortest_Å": 2.19, "mean_Å": 2.38}, "Ti": {"count": 4, "shortest_Å": 2.6, "mean_Å": 2.88}}, "charge_e": 0.34, "volume_Å³": 14.9, "moment_μB": 0.0}, "jump_Å": 2.05, "neighbours_left_behind": 8, "other_atoms_that_moved_over_1_Å": ["B 1.3", "B 1.2"], "band": [[0.0, 0.0], [0.1, 0.17], [0.2, 0.14], [0.6, 1.39], [1.3, 2.57], [1.9, 1.61], [2.1, 1.15], [2.0, 0.77]], "moved_with_spin": false, "rise_in_the_cell's_pressure_from_start_to_top_GPa": 0.39, "estimated_change_at_a_relaxed_volume_eV": {"barrier": 0.01}}, "notes_on_the_results": {"doubts": ["At the end, a host atom lies over 1 Å from its place in the hop of the host's own atom."]}}, {"hop": 2, "cell": 2, "between_sites_of": "Ti", "barrier_eV": {"r²SCAN": 1.46, "PBEsol": 1.61, "RPBE": 1.52}, "end_over_start_eV": {"r²SCAN": 0.98, "PBEsol": 1.0, "RPBE": 0.99}, "substitution_energy_eV": {"r²SCAN": 1.47, "PBEsol": 1.39, "RPBE": 1.33}, "binding_to_the_vacancy_eV": {"r²SCAN": -0.01, "PBEsol": 0.05, "RPBE": 0.0}, "activation_over_the_host's_own_atom_eV": {"r²SCAN": -0.02, "PBEsol": 0.1, "RPBE": 0.03}, "barrier_of_the_host's_own_atom_eV": {"r²SCAN": 1.49, "PBEsol": 1.47, "RPBE": 1.5}, "vacancy's_formation_energy_with_no_guest_eV": {"r²SCAN": 3.32, "PBEsol": 3.61, "RPBE": 3.05}, "log10_of_the_hop's_rate_per_s": {"100 °C": {"r²SCAN": -6.9, "PBEsol": -8.9, "RPBE": -7.7, "spread": 2.0}, "400 °C": {"r²SCAN": 2.2, "PBEsol": 1.1, "RPBE": 1.7, "spread": 1.1}}, "in_r²SCAN": {"with_no_vacancy": {"distance_from_the_site_Å": 0.3, "neighbours": {"B": {"count": 8, "shortest_Å": 2.24, "mean_Å": 2.33}, "Ti": {"count": 7, "shortest_Å": 2.79, "mean_Å": 3.01}}, "charge_e": 0.14, "volume_Å³": 16.1, "moment_μB": 0.0}, "at_the_start": {"neighbours": {"B": {"count": 9, "shortest_Å": 2.24, "mean_Å": 2.38}, "Ti": {"count": 5, "shortest_Å": 2.72, "mean_Å": 2.93}}, "charge_e": 0.23, "volume_Å³": 16.0, "moment_μB": 0.0, "cell's_moment_μB": 0.4, "atoms_near": "B -2.18 -0.17 -0.49; B 2.24 0.03 -0.11; B 0.21 1.98 -1.12; B -0.78 2.12 0.43; B 1.55 -0.67 1.60; B 0.89 -1.44 -1.61; B -2.00 -0.95 0.99; B 1.75 1.50 -0.81; Ti 1.56 1.72 1.42; B -2.37 1.22 0.75; Ti -0.79 -0.38 -2.68; Ti -1.30 -2.36 -0.90; B 0.62 0.35 2.94; Ti -2.04 1.79 -1.51; Ti -0.54 -2.23 2.16; B -2.47 0.16 2.38; B 0.94 -3.10 -1.30; B -2.85 -0.62 -1.93; B 3.33 -0.01 1.23; Ti 2.66 0.11 -2.39"}, "at_the_top": {"neighbours": {"B": {"count": 5, "shortest_Å": 2.13, "mean_Å": 2.3}, "Ti": {"count": 5, "shortest_Å": 2.47, "mean_Å": 2.85}}, "charge_e": -0.3, "volume_Å³": 19.6, "moment_μB": 0.0, "cell's_moment_μB": 0.5, "atoms_near": "B 1.24 0.10 -1.73; B 0.75 -1.53 -1.32; B 0.72 0.81 1.87; B 1.65 1.54 -0.61; Ti -2.16 -0.74 -0.95; Ti -1.21 -0.78 2.25; Ti -0.58 1.58 -2.11; B -0.29 -0.78 -2.57; B -2.62 0.50 0.97; B 1.06 -0.72 2.54; Ti -0.55 -3.02 0.41; B 0.62 -2.33 2.22; B -2.91 1.46 -0.41; Ti 0.91 2.99 1.13; B 2.89 1.53 0.93; B 0.70 0.39 -3.46; B 0.09 1.96 2.99; B 3.35 1.07 -0.72"}, "moving_most_across_the_top": "B, 3.3 Å from the guest", "at_the_end": {"neighbours": {"B": {"count": 7, "shortest_Å": 2.14, "mean_Å": 2.28}, "Ti": {"count": 4, "shortest_Å": 2.81, "mean_Å": 3.06}}, "charge_e": 0.22, "volume_Å³": 18.3, "moment_μB": 0.0, "cell's_moment_μB": 0.4}, "jump_Å": 2.99, "neighbours_left_behind": 9, "other_atoms_that_moved_over_1_Å": [], "band": [[0.0, 0.0], [0.3, 0.16], [1.1, 0.67], [1.3, 0.73], [1.3, 1.02], [1.6, 1.52], [1.7, 1.4], [2.1, 1.42], [2.6, 0.8], [3.0, 0.95], [3.0, 0.87]], "band's_warnings": ["neb_end_point"], "other_bands'_tops_eV": ["2.38"], "moved_with_spin": false, "rise_in_the_cell's_pressure_from_start_to_top_GPa": -0.08, "estimated_change_at_a_relaxed_volume_eV": {"barrier": 0.0}}}, {"hop": 3, "cell": 3, "between_sites_of": "Ti", "barrier_eV": {"r²SCAN": 2.21, "PBEsol": 2.05, "RPBE": 2.07}, "end_over_start_eV": {"r²SCAN": 0.35, "PBEsol": 0.25, "RPBE": 0.33}, "substitution_energy_eV": {"r²SCAN": 1.42, "PBEsol": 1.3, "RPBE": 1.28}, "binding_to_the_vacancy_eV": {"r²SCAN": 0.17, "PBEsol": 0.2, "RPBE": 0.17}, "activation_over_the_host's_own_atom_eV": {"r²SCAN": 0.52, "PBEsol": 0.33, "RPBE": 0.44}, "barrier_of_the_host's_own_atom_eV": {"r²SCAN": 1.51, "PBEsol": 1.51, "RPBE": 1.46}, "vacancy's_formation_energy_with_no_guest_eV": {"r²SCAN": 3.97, "PBEsol": 4.35, "RPBE": 3.72}, "log10_of_the_hop's_rate_per_s": {"100 °C": {"r²SCAN": -16.9, "PBEsol": -14.7, "RPBE": -15.1, "spread": 2.2}, "400 °C": {"r²SCAN": -3.4, "PBEsol": -2.2, "RPBE": -2.4, "spread": 1.2}}, "in_r²SCAN": {"with_no_vacancy": {"distance_from_the_site_Å": 0.1, "neighbours": {"B": {"count": 9, "shortest_Å": 2.16, "mean_Å": 2.34}, "Ti": {"count": 7, "shortest_Å": 2.83, "mean_Å": 3.09}}, "charge_e": 0.35, "volume_Å³": 15.3, "moment_μB": 0.0}, "at_the_start": {"neighbours": {"B": {"count": 9, "shortest_Å": 2.14, "mean_Å": 2.33}, "Ti": {"count": 7, "shortest_Å": 2.83, "mean_Å": 3.18}}, "charge_e": 0.4, "volume_Å³": 15.6, "moment_μB": 0.0, "atoms_near": "B 1.36 0.84 -1.42; B -2.05 0.75 -0.32; B -0.91 2.02 -0.28; B 1.55 -0.92 -1.39; B 1.38 0.72 1.70; B 0.59 -0.77 2.10; B -2.12 -0.93 0.01; B 0.10 1.82 -1.67; B -1.92 -0.70 -1.73; Ti -0.20 -2.41 -1.47; Ti 1.55 -2.34 0.63; Ti 3.07 0.50 -0.09; B -0.87 0.08 3.05; Ti -0.04 0.01 -3.22; Ti -1.48 -2.03 2.02; B -0.54 1.84 2.87; Ti -2.83 0.67 1.88; B 2.45 0.11 -2.48; Ti -2.09 1.57 -2.40; B -0.60 -3.50 0.48"}, "at_the_top": {"neighbours": {"B": {"count": 9, "shortest_Å": 2.12, "mean_Å": 2.31}, "Ti": {"count": 3, "shortest_Å": 3.0, "mean_Å": 3.14}}, "charge_e": 0.39, "volume_Å³": 16.6, "moment_μB": 0.0, "atoms_near": "B 1.49 -0.80 1.26; B -1.81 0.39 -1.04; B 0.67 -1.17 -1.73; B -1.29 1.79 0.09; B -0.39 0.20 -2.22; B 0.91 0.84 2.00; B -1.19 -1.25 -1.61; B -0.82 0.45 2.19; B 0.52 -2.19 1.65; B -1.04 -1.35 2.38; Ti 2.78 -0.87 -0.70; B 2.56 0.49 1.63; Ti -2.84 -0.51 1.12; B -2.07 1.67 1.66; B 1.80 2.29 1.46; Ti -1.08 2.38 -2.04; B -2.35 -2.41 -0.93"}, "moving_most_across_the_top": "the guest", "at_the_end": {"neighbours": {"B": {"count": 11, "shortest_Å": 2.26, "mean_Å": 2.39}, "Ti": {"count": 4, "shortest_Å": 2.77, "mean_Å": 2.87}}, "charge_e": 0.44, "volume_Å³": 14.9, "moment_μB": 0.0}, "jump_Å": 2.9, "neighbours_left_behind": 11, "other_atoms_that_moved_over_1_Å": [], "band": [[0.0, 0.0], [0.3, 0.66], [0.9, 0.9], [0.9, 1.14], [1.5, 2.1], [2.4, 1.36], [2.9, 0.61], [2.9, 0.26]], "moved_with_spin": false, "rise_in_the_cell's_pressure_from_start_to_top_GPa": -0.13, "estimated_change_at_a_relaxed_volume_eV": {"barrier": 0.0}}}, {"hop": 4, "cell": 3, "between_sites_of": "Ti", "barrier_eV": {"r²SCAN": 3.06, "PBEsol": 3.15, "RPBE": 2.9}, "end_over_start_eV": {"r²SCAN": 0.34, "PBEsol": 0.3, "RPBE": 0.33}, "substitution_energy_eV": {"r²SCAN": 1.19, "PBEsol": 1.11, "RPBE": 1.08}, "binding_to_the_vacancy_eV": {"r²SCAN": -0.14, "PBEsol": -0.14, "RPBE": -0.12}, "activation_over_the_host's_own_atom_eV": {"r²SCAN": 1.05, "PBEsol": 1.03, "RPBE": 0.95}, "barrier_of_the_host's_own_atom_eV": {"r²SCAN": 2.16, "PBEsol": 2.25, "RPBE": 2.08}, "vacancy's_formation_energy_with_no_guest_eV": {"r²SCAN": 3.67, "PBEsol": 3.9, "RPBE": 3.43}, "log10_of_the_hop's_rate_per_s": {"100 °C": {"r²SCAN": -28.5, "PBEsol": -29.6, "RPBE": -26.2, "spread": 3.4}, "400 °C": {"r²SCAN": -9.8, "PBEsol": -10.4, "RPBE": -8.5, "spread": 1.9}}, "in_r²SCAN": {"with_no_vacancy": {"distance_from_the_site_Å": 0.1, "neighbours": {"B": {"count": 8, "shortest_Å": 2.25, "mean_Å": 2.31}, "Ti": {"count": 8, "shortest_Å": 2.73, "mean_Å": 3.01}}, "charge_e": 0.07, "volume_Å³": 16.2, "moment_μB": 0.0}, "at_the_start": {"neighbours": {"B": {"count": 8, "shortest_Å": 2.2, "mean_Å": 2.3}, "Ti": {"count": 7, "shortest_Å": 2.73, "mean_Å": 3.03}}, "charge_e": 0.18, "volume_Å³": 16.6, "moment_μB": 0.0, "atoms_near": "B 1.59 1.52 0.11; B -0.66 -0.81 2.00; B -1.09 -1.86 0.69; B -0.30 0.04 -2.25; B 0.75 -1.26 -1.76; B 0.34 -2.27 -0.39; B -1.83 0.51 -1.36; B -1.76 1.75 -0.06; Ti 1.58 0.37 2.20; Ti -1.55 -1.83 -1.60; Ti 1.94 0.66 -2.10; Ti 0.01 2.49 -1.64; Ti -2.98 -0.38 0.75; B -2.11 1.63 1.66; Ti 2.59 -1.84 -0.46; Ti 0.94 -2.59 1.94; B 1.36 3.29 0.25"}, "at_the_top": {"neighbours": {"B": {"count": 6, "shortest_Å": 2.09, "mean_Å": 2.28}, "Ti": {"count": 4, "shortest_Å": 2.63, "mean_Å": 2.89}}, "charge_e": 0.26, "volume_Å³": 16.9, "moment_μB": 0.3, "cell's_moment_μB": 0.4, "moment's_size_in_each_method_μB": {"r²SCAN": 0.3, "PBEsol": 0.0, "RPBE": 0.0}, "atoms_near": "B -1.72 0.66 0.99; B -0.12 -1.90 1.08; B -1.49 0.91 -1.32; B 2.06 0.43 -0.76; B -1.25 1.96 0.14; B -1.30 -0.55 -2.21; Ti 2.16 -0.99 1.13; B 1.69 2.14 -0.66; B 1.28 0.60 2.56; Ti -2.55 -1.48 -0.03; Ti -0.89 -0.52 2.77; B -0.57 -2.93 -0.20; Ti 0.46 1.45 -2.59; B 0.21 -1.02 -3.06; B 0.58 3.29 -1.06; B -3.12 0.19 1.61; B -0.53 3.47 0.27"}, "moving_most_across_the_top": "the guest", "at_the_end": {"neighbours": {"B": {"count": 9, "shortest_Å": 2.17, "mean_Å": 2.33}, "Ti": {"count": 6, "shortest_Å": 2.82, "mean_Å": 3.13}}, "charge_e": 0.46, "volume_Å³": 15.8, "moment_μB": 0.0}, "jump_Å": 2.9, "neighbours_left_behind": 11, "other_atoms_that_moved_over_1_Å": [], "band": [[0.0, 0.0], [0.5, 0.59], [0.9, 1.81], [1.5, 3.21], [1.9, 2.59], [2.5, 1.1], [2.9, 0.48]], "moved_with_spin": false, "rise_in_the_cell's_pressure_from_start_to_top_GPa": 0.71, "estimated_change_at_a_relaxed_volume_eV": {"barrier": 0.02}}}], "run_times": ["r²SCAN relaxations and elastic bands in our DFT code, for a hop into a vacancy, 4 runs (119 atoms): 24 to 36 s each on one H200.", "searches for lower electronic states, and single points in r²SCAN, PBEsol and RPBE, in our DFT code, 6 runs (119 to 120 atoms): 23 to 74 s each on one H200.", "a search for paths on the learned potential PET-MAD-S 1.6, 4 runs (119 atoms): 758 to 986 s each on 4 vCPUs (AMD EPYC).", "r²SCAN relaxations and elastic bands in our DFT code, for a hop into a vacancy, 4 runs (119 atoms): 24 to 78 s each on one H100.", "searches for lower electronic states, and single points in r²SCAN, PBEsol and RPBE, in our DFT code, 9 runs (119 to 120 atoms): 24 to 91 s each on one H100.", "r²SCAN relaxations in our DFT code, of a guest on the host's site, 4 runs (120 atoms): 57 to 79 s each on 8 vCPUs (AMD EPYC 9755).", "r²SCAN relaxation of an element's crystal in our DFT code, 2 runs (2 atoms): 12 to 13 s each on 8 vCPUs (AMD EPYC).", "PBEsol relaxation of an element's crystal in our DFT code, 2 runs (2 atoms): 8 to 9 s each on 8 vCPUs (AMD EPYC).", "RPBE relaxation of an element's crystal in our DFT code, 2 runs (2 atoms): 8 to 10 s each on 8 vCPUs (AMD EPYC)."]}